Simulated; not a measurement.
{"material": "amorphous SiO₂/largely crystalline HfO₂ with an oxide layer of 75% Na and 25% Sn", "family": "dipole layers between amorphous silica and largely crystalline hafnia", "design": {"dopant": "Sn", "codopant": "Na", "share": 75}, "added_cations_1e14_per_cm2": {"Na": 5.44, "Sn": 1.81}, "method": "Learned potentials made this structure. NEP89 quenched the two films, and PET-MAD relaxed them, and then, with every mass set to 25 u, melted the middle of the stack at 5000 K, held it at 3200 K for 4.5 ps, cooled it to 1400 K in 9 ps and then to 100 K, and relaxed it. r²SCAN at 500 eV (PAW, Γ point, dipole correction) then relaxed it for up to 12 steps, towards 0.12 eV/Å. Atoms tagged 0 stayed where the potentials put them, and those tagged 2 moved as one body. The undoped stacks' and crystalline oxides' values were calculated beforehand in the DFT code, with the same PAW files. A threshold shift is the vacuum step of a blank, which is the same stack with a layer of HfO₂, less this stack's.", "check_against_measurements": "This method missed its check: for six elements, differences between mean shifts were 0.32 V off, where 0.25 was allowed and predicting no change gives 0.44. That supports a large change's direction, and not its size. The other quantities are unchecked. No measured shift was compared for Na. No measured shift was compared for Sn.", "limits": "There is no silicon channel, gate metal or fixed charge, and the layer was put at the interface by hand. The potentials have no explicit long-range electrostatics. PET-MAD's energies favour large dipoles more than r²SCAN's do, so it probably exaggerates differences between layers. The slab's free faces can set its gap. The melt's height is fixed by an assumed volume for each oxide, which the added thickness mostly repeats.", "note": "This is one small glass. Its step scatters from glass to glass by 0.6 to 1.2 V, depending on the layer, so only the mean of many is a prediction. A state's shares are as the DFT code divides it among the atoms, and another division would give other shares.", "zero_of_the_shifts": "The blank only adds HfO₂ to HfO₂, which should shift nothing, yet its vacuum step lies 0.26 ± 0.05 V from that of the stack with no layer, for an unknown cause. So the zero of these shifts is unsure by about that much, and those from the blank were mostly more negative than the measured ones.", "threshold_shift_of_all_cells_V": {"mean": -1.238, "standard_error": 0.077, "cells": 121, "mean_from_the_stack_with_no_layer": -0.966}, "r2SCAN": {"vacuum_step_hafnia_less_silica_eV": -0.773, "slab_gap_eV": 3.57, "highest_filled_state_shares": {"O": 0.94, "Si": 0.0, "Hf": 0.03, "Sn": 0.01, "Na": 0.02}, "lowest_empty_state_shares": {"O": 0.56, "Si": 0.01, "Hf": 0.14, "Sn": 0.21, "Na": 0.08}, "threshold_shift_V": -0.904, "largest_force_left_eV_per_angstrom": 0.056, "dopants": {"Na": {"effective_coordination_number": 4.21, "oxygen_bond_angstrom": 2.409, "share_of_its_oxygens_on_Si": 0.26, "share_of_its_oxygens_on_Hf": 0.74}, "Sn": {"effective_coordination_number": 4.78, "oxygen_bond_angstrom": 2.03, "share_of_its_oxygens_on_Si": 0.1, "share_of_its_oxygens_on_Hf": 0.8}}, "Si_O_Si_bridges": 46, "oxygens_on_one_Si": 4, "O_O_bonds": 0}, "structure_from_the_learned_potentials": {"cell_angstrom": [10.5, 10.5, 29.0], "elements": "O O O O Si O O Si Si Si O O Si O O O O Si Si O O O O O Si Si O Si O O O O O Si Si Si O Si Si Si Si O O O O O O Si O O O O O O O O O O Si Si Si O O Si O O Si O O O Si O O O Hf O O Hf O O O Hf O O Hf O Hf Hf O O O O Hf Hf Hf O O O Hf Hf O O O O O O O Hf Hf Hf Hf O O Hf Hf O O O O Hf O O Hf Hf O Hf O Hf O O O Hf O O O O O O Hf O O O O O Sn Na O Na Na O Na O Na Na O O Sn O O", "tags": "010010111110011101101110100110101000000001110010011010100001000001101110212112121222212221121112211222222211111112221111121121121212121222221211111111111111111", "positions_angstrom": [[6.782, 2.084, 7.694], [10.402, 8.021, 10.467], [2.41, 1.189, 8.491], [6.141, 0.869, 5.454], [1.127, 7.219, 11.359], [6.708, 7.78, 6.722], [5.485, 7.39, 12.293], [10.361, 0.52, 11.72], [10.303, 5.039, 10.008], [6.9, 8.34, 12.254], [2.17, 3.274, 12.089], [4.824, 8.987, 5.575], [7.979, 6.825, 7.14], [4.828, 2.669, 12.104], [4.642, 6.022, 10.234], [1.1, 5.767, 10.684], [10.348, 5.186, 8.376], [2.449, 0.329, 9.889], [8.857, 7.453, 10.042], [9.706, 1.882, 8.096], [1.291, 0.408, 11.012], [8.222, 7.655, 13.108], [8.962, 5.87, 10.455], [5.014, 4.557, 7.891], [4.724, 2.103, 10.585], [10.426, 5.354, 6.76], [1.465, 5.712, 6.308], [0.552, 3.302, 12.344], [2.316, 9.291, 9.402], [2.702, 5.34, 8.586], [10.331, 3.66, 10.876], [10.083, 3.88, 6.204], [10.42, 1.813, 12.669], [9.359, 0.531, 8.93], [7.016, 2.098, 6.081], [4.957, 0.007, 6.182], [5.346, 5.989, 5.632], [6.513, 0.741, 8.551], [1.21, 9.049, 8.214], [5.143, 7.518, 6.242], [9.977, 2.309, 6.55], [7.604, 8.186, 10.757], [9.87, 9.81, 12.696], [0.199, 4.107, 13.689], [9.336, 6.486, 6.265], [7.905, 10.429, 8.569], [3.751, 0.806, 10.667], [2.366, 6.455, 7.459], [0.948, 1.643, 6.215], [9.918, 8.283, 14.926], [6.06, 1.413, 9.971], [7.331, 5.355, 7.33], [2.733, 5.501, 16.192], [8.602, 1.874, 5.741], [4.072, 3.396, 9.845], [1.222, 7.476, 8.004], [6.362, 3.542, 5.681], [3.753, 7.246, 7.105], [2.174, 0.802, 6.895], [4.198, 6.55, 11.716], [5.979, 4.816, 6.61], [10.334, 9.829, 8.489], [5.356, 10.391, 7.78], [4.13, 4.898, 9.207], [1.809, 9.721, 6.867], [2.769, 7.428, 11.62], [3.619, 3.596, 12.787], [3.577, 0.885, 6.074], [9.31, 0.757, 10.521], [3.931, 5.213, 12.633], [9.715, 8.32, 13.343], [8.545, 7.534, 8.46], [7.587, 5.66, 21.72], [3.682, 4.548, 18.726], [2.335, 6.779, 22.016], [0.409, 9.897, 17.384], [2.326, 7.154, 19.9], [9.337, 1.528, 22.018], [9.692, 1.403, 15.678], [7.585, 8.186, 21.528], [6.618, 9.77, 12.816], [4.085, 4.195, 23.116], [4.077, 2.939, 21.533], [5.836, 8.152, 23.479], [2.335, 1.53, 22.018], [5.369, 4.365, 16.091], [5.837, 6.778, 22.011], [4.085, 9.444, 23.114], [2.338, 5.345, 23.546], [5.99, 9.462, 18.729], [4.581, 9.686, 16.071], [0.582, 8.185, 21.53], [7.648, 8.179, 19.401], [9.609, 8.368, 16.829], [4.024, 2.723, 19.296], [5.838, 5.344, 23.54], [0.583, 2.936, 21.535], [9.93, 5.212, 16.439], [6.882, 3.131, 16.263], [5.836, 1.528, 22.016], [9.336, 2.9, 23.488], [2.333, 8.152, 23.486], [5.835, 0.092, 23.543], [2.336, 0.094, 23.544], [4.085, 0.413, 21.724], [7.585, 2.936, 21.532], [9.194, 6.85, 19.93], [9.335, 5.455, 18.333], [9.393, 0.788, 17.492], [0.44, 3.036, 19.465], [4.222, 8.431, 19.367], [1.668, 2.835, 16.332], [9.292, 9.342, 19.118], [0.585, 9.441, 23.115], [7.586, 9.44, 23.113], [9.336, 0.091, 23.544], [8.258, 3.645, 15.067], [0.865, 4.829, 18.793], [5.877, 7.112, 19.9], [10.334, 3.369, 15.648], [0.577, 7.328, 17.904], [7.586, 0.411, 21.726], [2.37, 5.997, 18.064], [7.76, 2.808, 19.43], [9.335, 8.149, 23.482], [0.852, 8.697, 19.4], [9.234, 4.147, 19.928], [7.587, 4.194, 23.113], [5.856, 2.096, 19.907], [9.335, 5.343, 23.542], [7.475, 4.28, 18.051], [0.586, 4.192, 23.119], [2.224, 1.984, 19.805], [5.835, 2.903, 23.484], [6.373, 1.381, 15.42], [0.586, 0.409, 21.725], [0.588, 5.658, 21.726], [2.334, 2.903, 23.49], [9.338, 6.777, 22.013], [4.077, 8.188, 21.53], [7.4, 1.554, 17.787], [4.085, 5.662, 21.725], [9.852, 2.795, 17.754], [4.238, 2.11, 17.417], [6.139, 10.493, 16.885], [5.674, 5.722, 17.997], [3.635, 3.01, 14.261], [4.092, 7.486, 15.577], [5.0, 0.569, 13.806], [9.387, 1.542, 19.842], [8.916, 5.606, 14.172], [8.139, 7.146, 17.658], [8.154, 0.769, 14.045], [2.613, 0.314, 16.969], [3.951, 7.3, 17.831], [2.581, 9.639, 19.188], [3.486, 3.628, 16.13], [8.114, 9.782, 16.686], [0.432, 7.359, 12.822]]}, "structure_after_r2SCAN": {"cell_angstrom": [10.5, 10.5, 29.0], "elements": "O O O O Si O O Si Si Si O O Si O O O O Si Si O O O O O Si Si O Si O O O O O Si Si Si O Si Si Si Si O O O O O O Si O O O O O O O O O O Si Si Si O O Si O O Si O O O Si O O O Hf O O Hf O O O Hf O O Hf O Hf Hf O O O O Hf Hf Hf O O O Hf Hf O O O O O O O Hf Hf Hf Hf O O Hf Hf O O O O Hf O O Hf Hf O Hf O Hf O O O Hf O O O O O O Hf O O O O O Sn Na O Na Na O Na O Na Na O O Sn O O", "tags": "010010111110011101101110100110101000000001110010011010100001000001101110212112121222212221121112211222222211111112221111121121121212121222221211111111111111111", "positions_angstrom": [[6.782, 2.084, 7.694], [10.404, 8.057, 10.455], [2.41, 1.189, 8.491], [6.141, 0.869, 5.454], [1.127, 7.276, 11.364], [6.708, 7.78, 6.722], [5.503, 7.46, 12.224], [10.36, 0.611, 11.704], [10.301, 5.081, 10.011], [6.901, 8.426, 12.232], [2.166, 3.353, 12.099], [4.824, 8.987, 5.575], [7.979, 6.825, 7.14], [4.805, 2.693, 12.115], [4.646, 6.059, 10.19], [1.089, 5.821, 10.695], [10.348, 5.186, 8.376], [2.45, 0.339, 9.89], [8.86, 7.495, 10.044], [9.706, 1.882, 8.096], [1.286, 0.449, 10.994], [8.23, 7.75, 13.081], [8.963, 5.914, 10.468], [5.014, 4.557, 7.891], [4.72, 2.114, 10.598], [10.426, 5.354, 6.76], [1.465, 5.712, 6.308], [0.547, 3.385, 12.343], [2.317, 9.3, 9.401], [2.702, 5.34, 8.586], [10.341, 3.699, 10.857], [10.083, 3.88, 6.204], [10.449, 1.888, 12.664], [9.359, 0.531, 8.93], [7.016, 2.098, 6.081], [4.957, 0.007, 6.182], [5.346, 5.989, 5.632], [6.513, 0.741, 8.551], [1.21, 9.049, 8.214], [5.143, 7.518, 6.242], [9.977, 2.309, 6.55], [7.616, 8.265, 10.738], [9.856, 9.902, 12.652], [0.137, 4.236, 13.636], [9.336, 6.486, 6.265], [7.905, 10.429, 8.569], [3.751, 0.813, 10.671], [2.366, 6.455, 7.459], [0.948, 1.643, 6.215], [9.882, 8.523, 14.904], [6.052, 1.425, 9.968], [7.331, 5.355, 7.33], [2.624, 5.869, 16.197], [8.602, 1.874, 5.741], [4.07, 3.404, 9.851], [1.222, 7.476, 8.004], [6.362, 3.542, 5.681], [3.753, 7.246, 7.105], [2.174, 0.802, 6.895], [4.213, 6.614, 11.67], [5.979, 4.816, 6.61], [10.334, 9.829, 8.489], [5.356, 10.391, 7.78], [4.13, 4.898, 9.207], [1.809, 9.721, 6.867], [2.774, 7.476, 11.592], [3.621, 3.678, 12.775], [3.577, 0.885, 6.074], [9.31, 0.826, 10.504], [3.962, 5.274, 12.57], [9.71, 8.436, 13.326], [8.545, 7.534, 8.46], [7.42, 6.174, 21.731], [3.594, 5.048, 18.771], [2.168, 7.293, 22.028], [0.241, 10.231, 17.382], [2.153, 7.599, 19.887], [9.17, 2.041, 22.029], [9.577, 1.7, 15.716], [7.417, 8.7, 21.539], [6.596, 9.842, 12.822], [3.918, 4.709, 23.128], [3.91, 3.452, 21.544], [5.668, 8.665, 23.49], [2.167, 2.044, 22.029], [5.255, 4.769, 16.008], [5.67, 7.291, 22.022], [3.917, 9.958, 23.126], [2.17, 5.859, 23.557], [5.813, 9.908, 18.708], [4.448, 10.118, 16.022], [0.415, 8.699, 21.541], [7.49, 8.622, 19.41], [9.442, 8.75, 16.769], [3.879, 3.216, 19.315], [5.671, 5.857, 23.551], [0.416, 3.45, 21.546], [9.802, 5.513, 16.426], [6.756, 3.515, 16.229], [5.669, 2.042, 22.027], [9.169, 3.414, 23.499], [2.166, 8.666, 23.497], [5.668, 0.606, 23.554], [2.169, 0.608, 23.555], [3.918, 0.927, 21.735], [7.418, 3.45, 21.543], [9.066, 7.359, 19.937], [9.236, 5.911, 18.29], [9.232, 1.148, 17.567], [0.291, 3.472, 19.488], [4.032, 8.885, 19.365], [1.605, 3.168, 16.226], [9.085, 9.85, 19.104], [0.418, 9.955, 23.126], [7.419, 9.954, 23.124], [9.169, 0.604, 23.556], [8.16, 3.948, 15.047], [0.751, 5.232, 18.781], [5.709, 7.594, 19.902], [10.224, 3.648, 15.661], [0.355, 7.68, 17.896], [7.419, 0.925, 21.737], [2.249, 6.404, 18.059], [7.585, 3.27, 19.43], [9.167, 8.663, 23.494], [0.654, 9.097, 19.378], [9.079, 4.615, 19.865], [7.42, 4.708, 23.124], [5.693, 2.572, 19.92], [9.167, 5.857, 23.553], [7.354, 4.672, 17.983], [0.419, 4.706, 23.13], [2.082, 2.468, 19.815], [5.667, 3.417, 23.495], [6.276, 1.742, 15.403], [0.419, 0.923, 21.736], [0.42, 6.172, 21.737], [2.167, 3.416, 23.501], [9.17, 7.291, 22.024], [3.91, 8.702, 21.541], [7.263, 1.963, 17.801], [3.917, 6.176, 21.736], [9.845, 3.098, 17.746], [4.134, 2.587, 17.443], [5.99, 10.904, 16.882], [5.574, 6.205, 17.897], [3.642, 3.194, 14.279], [3.896, 7.94, 15.591], [4.968, 0.736, 13.829], [9.201, 2.026, 19.874], [8.839, 5.706, 13.954], [7.985, 7.565, 17.663], [8.095, 0.875, 14.159], [2.439, 0.816, 16.929], [3.771, 7.767, 17.816], [2.374, 10.069, 19.179], [3.392, 4.009, 16.066], [7.955, 10.154, 16.63], [0.436, 7.469, 12.828]]}, "run_times": ["melt and quench of 2 cells with the learned potential PET-MAD, 64 runs (159 atoms): 3,221 to 5,228 s each on 4 vCPUs (AMD EPYC, Intel Xeon).", "r²SCAN relaxation, 124 runs (159 atoms): 97 to 925 s each on 16 vCPUs (AMD EPYC, Intel Xeon).", "HSE06 single point, 4 runs (159 atoms): 355 to 766 s each on 16 vCPUs (AMD EPYC, Intel Xeon)."]}